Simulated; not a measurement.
{"property": "adsorption energy", "adsorbate": "NbCl5", "adsorbate_name": "niobium pentachloride", "adsorbate_formula": "Cl5Nb", "surface": "bare monoclinic HfO₂(-111)", "series": ["Adsorption of the compounds MCl5 on bare monoclinic HfO₂(-111), changing the central atom M", "Adsorption of NbCl5 on bare oxides, changing the oxide", "Adsorption of NbCl5 on monoclinic HfO₂(-111), changing how the surface is ended"], "definition": "The energy of the slab with one adsorbate, less those of the relaxed clean slab and the free adsorbate, so that a negative one means binding. It has no zero-point, thermal or spin–orbit term.", "method": "Plane-wave PAW DFT, with a dipole correction and Gaussian smearing of 0.01 eV, extrapolated to none. r²SCAN+rVV10 relaxed the slabs at a cutoff of 570 eV with the Γ point. rev-vdW-DF2, RPBE-D3, HSE06-D3 and ωB97M-V are self-consistent single points on those structures, at 510 eV (570 for ωB97M-V). D3 is the dftd3 library's, with zero damping for RPBE and Becke–Johnson damping for HSE06. The free adsorbate is in a box, at Γ. The DFT code's cutoffs are the middle of a smooth edge, and its single points have its search for lower electronic states. The slab's runs have no spin, and that with the adsorbate was tested for a magnetic state.", "slab": "The slab was cut from the bulk crystal, with 3 trilayers, of which the lowest is held. Its back is bare and relaxed. Its cell has 72 O and 36 Hf, and one adsorbate on one side, which is 0.76 per nm².", "search": "The learned potential PET-MAD with D3 and another learned potential proposed poses from 208 starts and 48 further moves. DFT took a few steps in 13 trials, and went on to relax 4. The search was for the whole molecule, and didn't look for its reactions, whose products may lie much lower. Starts were put in contact, so a barrier may lie between the gas and a structure here.", "known_errors": "Against 25 measured energies of small molecules on bare MgO, TiO₂ and ZnO, r²SCAN+rVV10 passed our check. It missed them by 0.12 eV on average (20% of their mean), always binding too strongly, and changes between like cases by 0.08 eV (23%). The other methods' errors in the energies were 9% in rev-vdW-DF2, 17% in RPBE-D3, 24% in HSE06-D3 and 19% in ωB97M-V. None of those adsorbates had Cl or Nb, so this case counts as unchecked. In 76 adsorptions of molecules on silicon and, less often, its oxide and nitride, mostly weak ones, the mean differences from our values corrected to CCSD(T) were 8% (0.05 eV) for r²SCAN+rVV10, 10% for rev-vdW-DF2, 12% for ωB97M-V, 15% for RPBE-D3 and 17% for HSE06-D3. In 70 random cases, two searches that were at least as thorough as this one differed by over 0.05 eV in five (by up to 1.2 eV, or about 50%), and in a sixth only one of them found a minimum with the molecule whole. So a lower structure is missed in a few per cent or more. In 25 cases, 1.3 to 2 times the area moved the energy by 0.02 eV on average (1%), and 0.19 at most. In 27 cases on nine crystalline faces, a slab half as thick again moved it by 0.01 eV on average (1%) and 0.08 at most, but on rutile TiO₂(110) the thickness moved it by up to 0.3 eV (12%).", "adsorption_energy_eV": {"r²SCAN+rVV10": -3.42, "rev-vdW-DF2": -2.89, "RPBE-D3": -2.72, "HSE06-D3": -3.7, "ωB97M-V": -3.67}, "agreement": "The 5 functionals agree on the sign. They span 0.98 eV, or 29% of r²SCAN+rVV10's value.", "lower_product_from_another_start": {"about": "So in r²SCAN+rVV10 the whole adsorbate is at best metastable. The barrier to this wasn't calculated and may be high, and other products may lie lower.", "binding": "It is split into Cl4Nb (bonded to the surface's Hf and O) and Cl (bonded to the surface's Hf). Within the adsorbate 1 Nb–Cl bond opened. Within the slab 1 Hf–O bond opened.", "energy_from_the_same_zero_eV": {"r²SCAN+rVV10": -3.68, "rev-vdW-DF2": -3.03, "RPBE-D3": -2.86, "HSE06-D3": -4.04, "ωB97M-V": -3.97}}, "log10_of_the_desorption_rate_per_s": {"about": "Only an estimate, which takes the binding energy for the barrier. Its prefactor of 1e16 per second is assumed, and could be off by two or three powers of ten. Each 0.1 eV of error in the energy is about another, and r²SCAN+rVV10 mostly binds too strongly, so the true rate is probably higher, and may lie outside the range. A reaction may come first.", "150 °C": {"r²SCAN+rVV10": -25, "range_over_the_functionals": [-28, -16]}, "300 °C": {"r²SCAN+rVV10": -14, "range_over_the_functionals": [-17, -8]}}, "in_r²SCAN+rVV10": {"geometry": {"about": "A bond here is a distance within 0.4 Å of the sum of two covalent radii, or 0.3 Å with H.", "binding": "Its Nb is bonded to 1 O of the surface; 3 of its Cl are each bonded to 1 Hf of the surface.", "bonds_to_the_surface": {"adsorbate Nb (which had bonds to 5 Cl) to surface O (which had bonds to 2 Hf)": {"ang": [1.86], "bond_index_ICOBI": [1.1]}, "adsorbate Cl (which had bonds to 1 Nb) to surface Hf (which had bonds to 6 O)": {"ang": [2.68, 2.7, 3.11], "bond_index_ICOBI": [0.37, 0.4, 0.17]}}, "height_of_its_lowest_Cl_over_the_outermost_O_ang": 1.3, "its_most_changed_bonds_free_and_adsorbed_ang": {"Nb–Cl": [[2.272, 2.488], [2.324, 2.504], [2.324, 2.46], [2.272, 2.322]]}, "largest_move_in_the_slab_but_for_H_ang": {"O": 0.28}, "shortest_distance_to_its_periodic_images_ang": 7.59}, "parts_of_the_energy_eV": {"straining_the_slab": 1.75, "straining_the_adsorbate": 1.74, "joining_the_two_in_those_shapes": -6.91}, "rVV10's_term_within_the_whole_eV": -0.69, "bader_charges_e": {"net_on_the_adsorbate's_atoms": -0.31, "at_its_closest_bonds_before_and_after": {"adsorbate Nb (which had bonds to 5 Cl)": [2.41, 2.54], "surface O (which had bonds to 2 Hf)": [-1.25, -1.19], "adsorbate Cl (which had bonds to 1 Nb)": [-0.47, -0.62], "surface Hf (which had bonds to 6 O)": [2.69, 2.71]}}, "dipole_of_the_free_adsorbate_debye": 0.01, "shift_of_the_vacuum_level_on_adsorption_eV": 0.66, "vibrations": {"about": "Harmonic and unscaled. The slab is fixed but for atoms bonded to the adsorbate (unless 6.5 or more times as heavy as their partner), so some modes are partly the slab's. The zero-point change is with all of it fixed. The adsorbed list has only modes with over 12% of their kinetic energy on the adsorbate, so it may lack the Nb–O stretching against the surface, in which mostly the slab's lighter atom moves. Modes against the surface are rough, and those under 100 cm⁻¹ aren't listed.", "free_per_cm": [433, 431, 396, 392, 320, 182, 182, 176, 147, 147], "adsorbed_per_cm": [397, 372, 311, 296, 272, 238, 229, 213, 210, 193, 189, 173, 164, 154, 153, 148, 141, 129, 113, 107], "change_of_zero_point_energy_on_adsorption_eV": 0.03}, "other_relaxed_structures": [{"binding": "Its Nb is bonded to 1 O of the surface; 2 of its Cl are each bonded to 1 Hf of the surface.", "closest_bonds": ["adsorbate Nb (which had bonds to 5 Cl) to surface O (which had bonds to 2 Hf), 1.86 Å", "adsorbate Cl (which had bonds to 1 Nb) to surface Hf (which had bonds to 6 O), 2.62 Å"], "energy_from_the_same_zero_eV": -3.33}], "structure": {"about": "In Å, from the slab's nearest atom, with z along the outward normal.", "cell_ang": [[11.87, 0.0, 0.0], [-4.945, 11.033, 0.0], [0.0, 0.0, 30.0]], "adsorbate": ["Nb 0.01 -0.64 1.75", "Cl 1.90 0.57 2.28", "Cl -1.70 -2.42 1.44", "Cl -0.53 -0.80 4.00", "Cl -1.82 1.07 1.73", "Cl 1.44 -2.58 1.25"], "nearest_atoms_of_the_slab": ["O 0.00 0.00 0.00", "Hf -2.19 -2.78 -1.17", "Hf -1.69 1.18 -0.96", "O -2.77 -0.69 -0.74", "O 2.90 -0.64 -0.62", "O 2.90 -4.46 -0.71", "Hf 0.95 -4.00 -1.47", "O -2.73 3.04 -0.57", "O -0.20 -2.19 -1.48", "O -3.39 -4.37 -0.55", "O -0.94 -4.53 -1.01", "Hf 4.05 -2.55 -0.94", "O -0.27 2.74 -0.93", "Hf 1.13 -0.65 -1.71", "O 2.20 -2.45 -2.24"]}}, "orbital_levels_from_the_vacuum_eV": {"about": "A thin slab's edges differ from a thick crystal's, and may be those of either face. An empty level within 1.2 eV of the vacuum is left out.", "r²SCAN+rVV10": {"clean_slab_over_the_whole_zone": {"highest_filled": -6.84, "lowest_empty": -2.36}, "free_adsorbate": {"highest_filled": -8.13, "lowest_empty": -4.95}, "clean_slab_on_the_mesh": {"highest_filled": -6.86, "lowest_empty": -2.3}, "with_the_adsorbate_on_the_mesh": {"highest_filled": -7.52, "lowest_empty": -5.33, "shares_of_those_on_the_adsorbate": [0.0, 0.97]}}, "HSE06": {"clean_slab_over_the_whole_zone": {"highest_filled": -7.52, "lowest_empty": -1.91}, "free_adsorbate": {"highest_filled": -8.76, "lowest_empty": -4.71}, "with_the_adsorbate_on_the_mesh": {"highest_filled": -8.22, "lowest_empty": -5.04, "shares_of_those_on_the_adsorbate": [0.0, 0.97]}}}, "runs_below": "They are those on the slab with its adsorbate, and any that ran out of memory. The references' had like inputs, and are left out with their warnings. The first steps were stopped after six on purpose, which the DFT code can call a failure.", "run_times": ["relaxations with a learned potential, and not DFT (114 atoms): 30 s on one shared H100.", "search for poses with the learned potential PET-MAD-S 1.6.0 and D3 (114 atoms): 791 s on 16 vCPUs (Intel Xeon).", "r²SCAN+rVV10 first steps from several poses in the DFT code, 4 runs (114 atoms): 390 to 984 s each on 8 vCPUs (Intel Xeon).", "r²SCAN+rVV10 relaxation, 3 runs (114 atoms): 161 to 372 s each on 8 vCPUs (Intel Xeon).", "r²SCAN+rVV10 forces at displaced structures, for vibrations, in the DFT code (114 atoms): 3,765 s on 8 vCPUs (Intel Xeon).", "r²SCAN+rVV10 single point, 3 runs (114 atoms): 497 to 1,205 s each on 8 vCPUs (Intel Xeon).", "rev-vdW-DF2 and RPBE single points, 2 runs (114 atoms): 73 to 87 s each on 8 vCPUs (Intel Xeon).", "HSE06 single point, 2 runs (114 atoms): 956 to 1,430 s each on 8 vCPUs (AMD EPYC, Intel Xeon).", "ωB97M-V single point (114 atoms): 4,719 s on 8 vCPUs (Intel Xeon).", "run in the DFT code that needed more memory: 1,409 s on 8 vCPUs (Intel Xeon).", "ωB97M-V single point (114 atoms): 1,552 s on 16 vCPUs (Intel Xeon)."]}